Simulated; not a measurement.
{"formula": "RbPSe6", "space_group": "Pca2_1", "property": "the gap and the moments in a hybrid functional", "method": {"name": "a hybrid functional, starting from the crystal as relaxed in r²SCAN+rVV10", "program": "dft", "settings": {"hybrid": "B3LYP"}, "run_in": "B3LYP", "as_run": ["The DFT code calculated the crystal as relaxed in r²SCAN+rVV10, with no atom moved, in B3LYP, which has 20% exact exchange at every range, with parameters fitted to molecules."], "in_general": "Bands and any moments are made self-consistent in the hybrid from the ground state's magnetic order, with atoms held and without spin–orbit coupling. The less a crystal screens, the more exact exchange it needs. In our tests against 125 nonmagnetic solids' measured gaps, HSE06 was mostly nearer where PBE0 gave under 5 eV, which averaged 0.5 too wide. PBE0 was nearer above. Beyond 6.5 eV both fell short. The DFT code gives the levels and the moments, and our own scripts find the band edges among them."}, "notes": ["The DFT code calculated the crystal as relaxed in r²SCAN+rVV10, with no atom moved, in B3LYP, which has 20% exact exchange at every range, with parameters fitted to molecules."], "structure": {"cell": {"a": 11.792, "b": 6.852, "c": 11.414}, "sites": [["Rb", "4a", 0.1317, 0.185, 0], ["P", "4a", 0.1659, 0.7714, 0.3091], ["Se", "4a", 0.0833, 0.6735, 0.1348], ["Se", "4a", 0.1051, 0.2559, 0.6889], ["Se", "4a", 0.1246, 0.0749, 0.3384], ["Se", "4a", 0.1297, 0.9327, 0.6098], ["Se", "4a", 0.1354, 0.5629, 0.4477], ["Se", "4a", 0.1456, 0.7352, 0.7798]], "relaxed_in": "r²SCAN+rVV10", "starting_structure": "a measured one from the Crystallography Open Database"}, "values": {"band_gap_by_B3LYP_in_eV": 3.03}, "notes_on_the_results": {"notes": ["Band gap (B3LYP): 3.03 eV, indirect, from a point near k = (0.5, 0.09, 0.27) to the zone-boundary point k = (0.5, 0, 0). At their nearest, the two edges' k-points lie 0.17 Å⁻¹ apart. The least direct gap is 3.04 eV, at the zone-boundary point k = (0.5, 0, 0). r²SCAN+rVV10's own gap is 2.11 eV, and its least direct gap is 2.13 eV. Here k is in the reciprocal axes of the conventional cell."]}, "run_times": {"this_calculation": ["B3LYP single point with band energies (32 atoms, 8 k-points, bands at 7 k-points): 1.9 min on 32 vCPUs (AMD EPYC)."]}}